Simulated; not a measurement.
{"formula": "Ag2MgSiSe4", "space_group": "I-42m", "property": "electric field gradients and quadrupole couplings", "method": {"name": "r²SCAN+rVV10", "program": "dft", "known_error": "In our tests on 74 crystals, 83 quadrupole couplings of various elements lay typically 10% from the measured ones, and within 25% four times in five, though small ones can be far off."}, "notes": ["The gradients are for atoms at rest. Vzz is the tensor's principal value of largest size. A coupling is the size of eQVzz/h, for the isotope's tabulated quadrupole moment Q (Stone, IAEA, INDC(NDS)-0833, 2021).", "The remaining notes are on the crystal's structure and ground state.", "r²SCAN+rVV10 puts Cu's and Ag's filled d levels too high, so such a compound's gap is typically 0.6 to 1.1 eV too narrow, and can close."], "values": {"sites": {"Ag": {"Vzz_1e21_V_per_m2": -4.61, "asymmetry": 0.0}, "Mg": {"Vzz_1e21_V_per_m2": 1.3, "asymmetry": 0.0, "Vzz_axis": "along c", "isotope": "25Mg", "quadrupole_coupling_size_MHz": 6.27, "highest_NQR_line_MHz": 1.88}, "Si": {"Vzz_1e21_V_per_m2": 0.23, "asymmetry": 0.0}, "Se": {"Vzz_1e21_V_per_m2": 26.2, "asymmetry": 0.16}}}, "structure": {"cell": {"a": 5.743, "c": 12.034}, "sites": [["Ag", "4d", 0, 0.5, 0.25], ["Mg", "2a", 0, 0, 0], ["Si", "2b", 0, 0, 0.5], ["Se", "8i", 0.2267, 0.2267, 0.3874]], "relaxed_in": "r²SCAN+rVV10", "starting_structure": "a calculated one, made by putting other elements into a structure from the Materials Project or the Crystallography Open Database and relaxing it with the learned potential PET-OMat"}, "ground_state": {"method": "r²SCAN+rVV10", "program": "dft", "energy_above_hull_meV_per_atom": 55, "magnetic_order": "none"}, "run_times": {"this_property": ["r²SCAN+rVV10 single point with electric field gradients (8 atoms, 200 k-points): 18 s on 4 vCPUs (AMD EPYC)."]}}